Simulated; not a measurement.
{"material": "amorphous SiO₂/largely crystalline HfO₂ with an oxide layer of U, at 10.9×10¹⁴ cations/cm²", "family": "thinner and thicker dipole layers between amorphous silica and largely crystalline hafnia", "design": {"dopant": "U", "codopant": null, "share": 50, "cations": 12}, "added_cations_1e14_per_cm2": {"U": 10.88}, "method": "Learned potentials made this structure. NEP89 quenched the two films, and PET-MAD relaxed them, and then, with every mass set to 25 u, melted the middle of the stack at 5000 K, held it at 3200 K for 4.5 ps, cooled it to 1400 K in 9 ps and then to 100 K, and relaxed it. r²SCAN at 500 eV (PAW, Γ point, dipole correction) then relaxed it for up to 12 steps, towards 0.12 eV/Å. Atoms tagged 0 stayed where the potentials put them, and those tagged 2 moved as one body. The undoped stacks' and crystalline oxides' values were calculated beforehand in the DFT code, with the same PAW files. A threshold shift is the vacuum step of a blank, which is the same stack with a layer of HfO₂, less this stack's. The blank's layer has as many cations as this one. What HSE06 adds to the blank is taken from a blank with eight. No cell was tested for whether bonds still join the silica to the hafnia.", "check_against_measurements": "At this dose the method failed its check. With La, Al and Y, mean shifts from the blank were 0.37 V off, where predicting no shift gives 0.29, though the three came out in the measured order. From the stack with no layer, which wasn't the check's zero, they were 0.20 V off. The measured values were interpolated or scaled from other doses, and the other elements and quantities are unchecked at this one. No measured shift was compared for U.", "limits": "There is no silicon channel, gate metal or fixed charge, and the layer was put at the interface by hand. The potentials have no explicit long-range electrostatics. PET-MAD's energies favour large dipoles more than r²SCAN's do, so it probably exaggerates differences between layers. The slab's free faces can set its gap. The melt's height is fixed by an assumed volume for each oxide, which the added thickness mostly repeats.", "note": "This is one small glass. Its step scatters from glass to glass by 0.6 to 1.2 V, depending on the layer, so only the mean of many is a prediction. A state's shares are as the DFT code divides it among the atoms, and another division would give other shares.", "zero_of_the_shifts": "The blank only adds HfO₂ to HfO₂, which should shift nothing, yet its vacuum step lies 0.41 ± 0.05 V from that of the stack with no layer, for an unknown cause. So the zero of these shifts is unsure by about that much, and those from the blank were mostly more negative than the measured ones. This layer's mean shift is negative from the blank and positive from the stack with no layer, so the calculation doesn't show which way it moves a threshold.", "threshold_shift_of_all_cells_V": {"mean": -0.301, "standard_error": 0.068, "cells": 117, "mean_from_the_stack_with_no_layer": 0.096}, "r2SCAN": {"vacuum_step_hafnia_less_silica_eV": -1.455, "slab_gap_eV": 1.854, "highest_filled_state_shares": {"O": 0.76, "Si": 0.01, "Hf": 0.0, "U": 0.23}, "lowest_empty_state_shares": {"O": 0.1, "Si": 0.0, "Hf": 0.01, "U": 0.89}, "threshold_shift_V": -0.07, "largest_force_left_eV_per_angstrom": 0.097, "dopants": {"U": {"effective_coordination_number": 4.33, "oxygen_bond_angstrom": 1.998, "share_of_its_oxygens_on_Si": 0.16, "share_of_its_oxygens_on_Hf": 0.21}}, "Si_O_Si_bridges": 45, "oxygens_on_one_Si": 6, "O_O_bonds": 0}, "structure_from_the_learned_potentials": {"cell_angstrom": [10.5, 10.5, 33.0], "elements": "O O Si Si O O O O O Si O O O Si Si Si O O Si O Si O O Si O Si O Si O O O O O O O Si Si O Si O Si Si Si O O O Si Si O Si O O O O Si O O Si O O O O O O Si O O O O O Si O Hf O O O O Hf Hf Hf O O O O O Hf O Hf O Hf O O O O Hf Hf O O Hf O O O Hf Hf Hf O O O O Hf O O Hf O O Hf Hf O O O O O O O O Hf O Hf O O O O Hf O O O Hf Hf O Hf O O Hf O U O O O O U O O O O O O O O U U U O O O O U O U O O O O O O U O O O O O U O O O U O U O O O U O", "tags": "010111000101001111101011001110110110000000100001010000011011101101010011221212221111212121112222121211121222112221121122122111121112122122211212111111111111111111111111111111111111111111111111", "positions_angstrom": [[4.548, 9.423, 6.401], [9.854, 3.383, 9.519], [1.286, 8.733, 9.01], [0.714, 2.546, 9.904], [6.438, 3.202, 16.163], [3.423, 0.563, 10.342], [8.358, 1.677, 8.571], [8.595, 7.397, 7.865], [8.01, 4.345, 7.676], [4.572, 6.561, 10.374], [7.079, 8.586, 5.912], [8.668, 5.299, 22.115], [4.397, 6.359, 8.788], [4.321, 5.8, 7.292], [0.323, 7.392, 13.443], [2.065, 0.182, 11.126], [8.935, 8.784, 10.065], [4.227, 8.094, 13.67], [3.449, 7.676, 15.051], [0.946, 1.65, 8.553], [9.358, 7.408, 9.282], [2.76, 8.645, 8.323], [5.913, 1.379, 9.81], [2.944, 4.11, 11.265], [8.089, 6.135, 5.685], [7.242, 4.876, 6.332], [7.453, 7.653, 11.942], [4.338, 1.797, 9.892], [2.302, 8.682, 15.477], [6.336, 0.711, 5.429], [6.518, 2.357, 13.03], [2.411, 4.295, 12.819], [6.229, 2.314, 7.469], [4.252, 8.036, 11.001], [3.477, 5.592, 11.022], [0.662, 1.818, 6.942], [0.393, 9.435, 6.335], [3.767, 2.085, 8.403], [6.037, 2.273, 5.871], [2.039, 2.406, 6.367], [8.977, 3.139, 8.14], [6.831, 1.205, 8.469], [2.033, 5.67, 13.586], [0.237, 0.528, 6.036], [6.647, 10.227, 7.848], [4.456, 2.57, 5.73], [3.451, 2.866, 6.986], [8.629, 8.747, 11.664], [1.895, 8.942, 5.894], [4.053, 8.99, 12.323], [9.952, 2.892, 6.858], [6.951, 3.549, 5.36], [3.434, 4.455, 7.268], [9.718, 8.455, 5.742], [8.378, 7.651, 6.277], [4.105, 3.008, 10.964], [1.742, 3.754, 10.246], [3.227, 8.516, 6.749], [8.812, 8.456, 19.83], [6.046, 5.99, 10.648], [9.956, 8.045, 12.295], [3.613, 6.975, 6.421], [9.115, 3.297, 13.95], [7.908, 4.978, 12.23], [6.135, 9.835, 6.351], [8.708, 6.19, 10.119], [0.512, 7.299, 9.187], [1.032, 1.466, 11.136], [0.296, 9.447, 7.948], [5.799, 5.492, 6.725], [7.53, 6.166, 11.251], [1.281, 9.502, 10.382], [1.586, 0.082, 26.111], [5.421, 8.836, 25.632], [1.007, 4.812, 21.814], [0.217, 0.086, 27.584], [7.218, 8.571, 22.015], [9.423, 1.831, 27.211], [1.585, 7.082, 26.11], [9.423, 8.83, 27.214], [3.818, 9.265, 22.772], [8.173, 3.606, 20.069], [1.432, 7.153, 23.945], [5.466, 0.742, 15.221], [5.466, 7.085, 27.59], [8.333, 7.144, 21.322], [8.278, 0.081, 27.639], [5.19, 5.338, 23.556], [2.698, 1.832, 25.827], [10.353, 5.292, 23.398], [1.328, 8.962, 21.877], [5.945, 4.823, 21.708], [0.218, 7.084, 27.584], [8.277, 3.582, 27.638], [4.17, 8.83, 27.215], [6.834, 7.082, 26.116], [6.065, 5.229, 14.217], [0.17, 5.338, 25.626], [4.769, 2.161, 20.312], [7.946, 1.832, 25.828], [3.252, 5.53, 23.002], [9.179, 1.976, 21.782], [2.618, 3.574, 22.5], [1.585, 3.582, 26.11], [5.79, 8.732, 23.304], [8.277, 7.081, 27.64], [5.466, 0.084, 27.588], [7.946, 5.333, 25.827], [4.163, 3.525, 23.869], [5.431, 1.932, 23.551], [7.948, 8.831, 25.828], [5.466, 3.584, 27.59], [4.17, 5.331, 27.216], [0.929, 0.624, 15.94], [1.296, 3.557, 24.04], [4.17, 1.83, 27.217], [7.888, 3.472, 22.143], [6.449, 6.965, 24.08], [0.171, 8.836, 25.627], [5.42, 5.336, 25.632], [8.198, 0.549, 19.654], [0.217, 3.583, 27.582], [3.025, 3.583, 27.638], [8.859, 10.39, 16.74], [6.302, 5.849, 16.766], [10.42, 1.776, 23.464], [6.663, 3.588, 23.912], [6.835, 0.081, 26.116], [6.3, 0.119, 23.948], [9.539, 7.322, 23.042], [4.584, 7.825, 16.209], [3.026, 0.081, 27.638], [2.782, 7.441, 22.381], [0.17, 1.837, 25.625], [2.699, 8.832, 25.824], [1.512, 0.153, 23.935], [9.422, 5.332, 27.212], [6.834, 3.582, 26.116], [5.419, 1.837, 25.632], [2.481, 0.161, 21.97], [10.4, 6.698, 20.415], [3.024, 7.082, 27.637], [0.077, 8.959, 23.542], [2.698, 5.332, 25.826], [6.682, 1.368, 16.732], [2.718, 6.68, 20.562], [5.278, 10.071, 12.325], [1.818, 7.125, 12.79], [8.186, 2.42, 17.832], [4.517, 9.691, 18.533], [8.344, 6.443, 14.736], [8.266, 10.187, 12.25], [6.866, 8.866, 14.54], [3.688, 3.779, 20.71], [3.657, 0.098, 17.163], [7.057, 6.261, 19.851], [6.274, 2.132, 21.658], [9.3, 5.502, 18.457], [9.536, 1.877, 19.605], [4.984, 5.828, 20.225], [9.854, 6.411, 16.175], [10.474, 8.299, 17.507], [5.388, 8.996, 19.932], [9.318, 3.538, 23.707], [10.434, 8.045, 14.855], [6.702, 0.461, 13.508], [3.854, 1.648, 22.341], [1.068, 5.585, 19.553], [8.143, 7.567, 16.969], [2.675, 9.899, 12.427], [1.318, 1.855, 21.925], [0.407, 5.736, 14.012], [8.68, 4.606, 16.317], [3.011, 6.094, 14.816], [8.723, 9.326, 18.191], [0.114, 0.237, 18.74], [0.933, 5.934, 17.033], [9.44, 0.028, 23.554], [6.48, 9.794, 17.45], [0.272, 3.24, 19.389], [7.555, 4.122, 14.134], [2.384, 8.827, 18.401], [4.552, 6.75, 18.736], [3.468, 0.525, 20.136], [6.525, 7.289, 15.552], [7.874, 1.184, 14.944], [1.448, 9.844, 17.064], [2.346, 4.697, 18.728], [5.468, 1.38, 18.593], [5.777, 4.055, 18.988], [7.594, 4.577, 18.226], [4.858, 7.1, 22.16]]}, "structure_after_r2SCAN": {"cell_angstrom": [10.5, 10.5, 33.0], "elements": "O O Si Si O O O O O Si O O O Si Si Si O O Si O Si O O Si O Si O Si O O O O O O O Si Si O Si O Si Si Si O O O Si Si O Si O O O O Si O O Si O O O O O O Si O O O O O Si O Hf O O O O Hf Hf Hf O O O O O Hf O Hf O Hf O O O O Hf Hf O O Hf O O O Hf Hf Hf O O O O Hf O O Hf O O Hf Hf O O O O O O O O Hf O Hf O O O O Hf O O O Hf Hf O Hf O O Hf O U O O O O U O O O O O O O O U U U O O O O U O U O O O O O O U O O O O O U O O O U O U O O O U O", "tags": "010111000101001111101011001110110110000000100001010000011011101101010011221212221111212121112222121211121222112221121122122111121112122122211212111111111111111111111111111111111111111111111111", "positions_angstrom": [[4.548, 9.423, 6.401], [9.864, 3.366, 9.525], [1.286, 8.733, 9.01], [0.728, 2.529, 9.906], [6.792, 2.757, 16.437], [3.461, 0.512, 10.326], [8.358, 1.677, 8.571], [8.595, 7.397, 7.865], [8.01, 4.345, 7.676], [4.615, 6.513, 10.376], [7.079, 8.586, 5.912], [9.186, 4.71, 22.388], [4.397, 6.359, 8.788], [4.321, 5.8, 7.292], [0.41, 7.186, 13.54], [2.111, 0.148, 11.129], [8.96, 8.663, 10.163], [4.243, 8.087, 13.751], [3.659, 7.472, 15.135], [0.946, 1.65, 8.553], [9.361, 7.339, 9.288], [2.76, 8.645, 8.323], [5.928, 1.362, 9.811], [2.987, 4.058, 11.243], [8.089, 6.135, 5.685], [7.242, 4.876, 6.332], [7.521, 7.443, 12.011], [4.356, 1.763, 9.874], [2.486, 8.335, 15.779], [6.336, 0.711, 5.429], [6.737, 2.07, 13.298], [2.508, 4.173, 12.813], [6.229, 2.314, 7.469], [4.341, 7.974, 11.066], [3.514, 5.545, 11.022], [0.662, 1.818, 6.942], [0.393, 9.435, 6.335], [3.767, 2.085, 8.403], [6.037, 2.273, 5.871], [2.039, 2.406, 6.367], [8.977, 3.139, 8.14], [6.831, 1.205, 8.469], [2.187, 5.527, 13.622], [0.237, 0.528, 6.036], [6.647, 10.227, 7.848], [4.456, 2.57, 5.73], [3.451, 2.866, 6.986], [8.704, 8.526, 11.76], [1.895, 8.942, 5.894], [4.115, 8.942, 12.377], [9.952, 2.892, 6.858], [6.951, 3.549, 5.36], [3.434, 4.455, 7.268], [9.718, 8.455, 5.742], [8.378, 7.651, 6.277], [4.146, 2.962, 10.957], [1.767, 3.732, 10.24], [3.227, 8.516, 6.749], [9.283, 7.924, 20.095], [6.078, 5.888, 10.625], [10.016, 7.8, 12.392], [3.613, 6.975, 6.421], [9.287, 3.069, 13.962], [7.904, 4.772, 12.22], [6.135, 9.835, 6.351], [8.726, 6.084, 10.098], [0.512, 7.299, 9.187], [1.083, 1.442, 11.133], [0.296, 9.447, 7.948], [5.799, 5.492, 6.725], [7.563, 5.992, 11.248], [1.299, 9.478, 10.399], [2.095, -0.577, 26.411], [5.93, 8.177, 25.932], [1.546, 4.226, 22.105], [0.727, -0.574, 27.884], [7.761, 7.954, 22.339], [9.932, 1.172, 27.512], [2.094, 6.423, 26.41], [9.932, 8.171, 27.514], [4.32, 8.569, 23.091], [8.646, 3.092, 20.314], [1.941, 6.472, 24.238], [5.762, 0.413, 15.496], [5.975, 6.426, 27.89], [8.882, 6.568, 21.59], [8.787, -0.578, 27.94], [5.746, 4.648, 23.837], [3.207, 1.173, 26.128], [10.87, 4.677, 23.687], [1.84, 8.287, 22.19], [6.47, 4.16, 21.974], [0.728, 6.425, 27.885], [8.787, 2.923, 27.939], [4.679, 8.171, 27.515], [7.344, 6.423, 26.416], [6.257, 5.017, 14.396], [0.68, 4.678, 25.927], [5.254, 1.412, 20.688], [8.455, 1.173, 26.128], [3.83, 4.886, 23.262], [9.741, 1.431, 21.952], [3.135, 2.934, 22.792], [2.094, 2.923, 26.411], [6.309, 8.084, 23.597], [8.786, 6.422, 27.941], [5.975, -0.576, 27.889], [8.456, 4.674, 26.127], [4.689, 2.854, 24.133], [5.984, 1.27, 23.859], [8.458, 8.172, 26.128], [5.976, 2.924, 27.89], [4.679, 4.672, 27.516], [1.394, 0.38, 16.513], [1.811, 2.933, 24.324], [4.68, 1.171, 27.517], [8.387, 2.896, 22.399], [6.92, 6.308, 24.361], [0.68, 8.177, 25.928], [5.929, 4.677, 25.933], [8.541, 0.118, 19.802], [0.727, 2.924, 27.883], [3.534, 2.924, 27.939], [9.225, 10.068, 17.136], [6.63, 5.562, 16.968], [10.929, 1.166, 23.735], [7.192, 2.952, 24.206], [7.344, -0.578, 26.417], [6.822, -0.548, 24.255], [10.052, 6.709, 23.344], [4.861, 7.476, 16.237], [3.535, -0.578, 27.939], [3.276, 6.779, 22.678], [0.68, 1.178, 25.926], [3.208, 8.173, 26.124], [2.025, -0.513, 24.239], [9.931, 4.672, 27.513], [7.343, 2.923, 26.416], [5.928, 1.178, 25.932], [2.983, -0.516, 22.314], [10.919, 6.128, 20.735], [3.534, 6.422, 27.938], [0.585, 8.334, 23.856], [3.207, 4.673, 26.126], [7.074, 0.948, 16.978], [3.218, 6.031, 20.836], [5.369, 9.995, 12.437], [1.9, 6.982, 12.861], [8.646, 2.071, 18.023], [5.029, 9.084, 18.801], [8.557, 6.068, 14.854], [8.372, 9.951, 12.413], [7.046, 8.496, 14.629], [4.215, 3.052, 20.978], [4.123, -0.448, 17.484], [7.531, 5.744, 20.162], [6.814, 1.493, 21.969], [9.792, 5.1, 18.693], [9.929, 1.471, 19.788], [5.473, 5.255, 20.497], [10.271, 6.187, 16.383], [10.858, 7.892, 17.71], [6.156, 8.668, 20.139], [9.825, 2.906, 23.958], [10.558, 7.824, 14.971], [6.854, 0.138, 13.714], [4.416, 0.902, 22.673], [1.558, 5.005, 19.827], [8.562, 7.151, 17.17], [2.74, 9.86, 12.425], [1.885, 1.222, 22.262], [0.584, 5.541, 14.135], [8.988, 4.312, 16.524], [3.233, 5.91, 14.795], [9.09, 8.887, 18.514], [0.511, -0.259, 19.149], [1.316, 5.451, 17.048], [9.967, -0.583, 23.783], [6.854, 9.329, 17.563], [0.809, 2.793, 19.658], [7.751, 3.91, 14.174], [2.834, 8.319, 18.712], [5.115, 6.453, 19.139], [3.969, -0.205, 20.448], [6.834, 6.934, 15.704], [8.146, 0.671, 15.118], [1.908, 9.483, 17.483], [2.894, 4.269, 18.931], [5.91, 0.879, 18.875], [6.277, 3.748, 19.08], [8.079, 4.217, 18.344], [5.389, 6.48, 22.32]]}, "run_times": ["melt and quench of 2 cells with the learned potential PET-MAD, 64 runs (192 atoms): 3,184 to 7,906 s each on 4 vCPUs (AMD EPYC, Intel Xeon).", "r²SCAN relaxation, 128 runs (192 atoms): 1,016 to 10,690 s each on 16 vCPUs (AMD EPYC, Intel Xeon).", "HSE06 single point, 4 runs (192 atoms): 844 to 1,442 s each on 16 vCPUs (AMD EPYC)."]}